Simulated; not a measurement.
{"formula": "Cu3Ge", "space_group": "I4/mmm", "property": "Bader charges", "method": {"name": "r²SCAN, with Bader's analysis of the density", "program": "our DFT code", "known_error": "In our tests on over 100 crystals, our DFT code's and VASP's mean charges of an element differed by 0.01 e in the median, and by about 0.3 e at most, in perchlorates, where our DFT code's match a calculation with all the electrons."}, "notes": ["A Bader charge is not an oxidation state: in a salt it's usually smaller, and in an alloy it also counts how the atoms share the space.", "Our own script averages the atoms' charges, and gives any maximum of the density on a bond between two like atoms of a non-metal or metalloid to those atoms.", "Electrons between the atoms, as in an electride, count as an atom's unless the density has a maximum there."], "values": {"mean_charges_e": {"Cu": 0.04, "Ge": -0.11}, "mean_basin_volumes_Å3": {"Cu": 11.5, "Ge": 14.9}}, "structure": {"cell": {"a": 3.682, "c": 7.299}, "sites": [["Cu", "2a", 0, 0, 0], ["Cu", "4d", 0, 0.5, 0.25], ["Ge", "2b", 0, 0, 0.5]], "relaxed_in": "r²SCAN", "starting_structure": "a calculated one from the Alexandria database"}, "ground_state": {"method": "r²SCAN", "program": "our DFT code", "energy_above_hull_meV_per_atom": 40, "magnetic_order": "none"}, "notes_on_the_results": {"notes": ["The remaining notes are on the crystal's structure and ground state.", "Another structure of this formula, one from the Materials Project in space group Pmmn, lies 24 meV per atom below the crystal."]}, "run_times": {"this_property": ["Our DFT code, r²SCAN single point with Bader charges (4 atoms, 4,500 k-points): 21 s on 4 vCPUs (AMD EPYC)."]}}